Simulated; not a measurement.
{"formula": "C4H6N11NaO2", "space_group": "C2/c", "property": "Seebeck coefficient against doping and temperature", "of": {"carriers": "holes"}, "method": {"name": "Boltzmann equation at a constant relaxation time, on HSE06's bands with spin–orbit coupling, as our own script fitted them to its levels and r²SCAN's", "program": "The DFT code and BoltzTraP2 26.3.1", "known_error": "In our only tests with gaps over 1 eV in r²SCAN, on three oxides and TiCoSb, whose gaps reach 2.2 eV, it fell short of all 14 measured coefficients, typically by a third."}, "notes": ["BoltzTraP2 interpolated the bands from 133 k-points that symmetry leaves distinct, and misses further points near the edges by about 2 meV.", "Each mass is that of one parabolic band with as many holes and the same conductivity or Seebeck coefficient.", "The values without an axis are for grains of all orientations side by side. In so low a symmetry the axes are the conductivity's principal ones, which are found anew at each doping and temperature.", "While one sign of carrier conducts, the coefficient depends on how the relaxation time changes with energy, and not on its length. The second set of values has scattering in proportion to the density of states, which in doped crystals missed measurements by more, nearly always falling short, and sometimes had the wrong sign.", "The highest power factor is sought among the dopings of 10¹⁷ to 10²¹ per cm³ that give the coefficient the carriers' own sign, and leave the Fermi level within 0.5 eV of the gap.", "Doping only moves the Fermi level in the static crystal's bands, which is crude at 10²¹ per cm³. Phonon drag and polarons are left out, and whether the crystal can be so doped or so heated isn't calculated.", "The remaining notes are on the crystal's structure and ground state.", "The gap in r²SCAN+rVV10 is typically 20 to 30% too narrow, by our tests."], "structure": {"cell": {"a": 16.09, "b": 9.096, "c": 6.927, "beta": 106.01}, "sites": [["Na", "4e", 0, 0.0707, 0.25], ["C", "8f", 0.0578, 0.4394, 0.3556], ["C", "8f", 0.1983, 0.4683, 0.6122], ["O", "8f", 0.0748, 0.1132, 0.9842], ["N", "4e", 0, 0.3441, 0.25], ["N", "8f", 0.039, 0.419, 0.8219], ["N", "8f", 0.132, 0.3906, 0.4981], ["N", "8f", 0.1421, 0.2483, 0.5548], ["N", "8f", 0.2125, 0.2429, 0.6984], ["N", "8f", 0.2492, 0.3775, 0.739], ["H", "8f", 0.0666, 0.2147, 0.9364], ["H", "8f", 0.1354, 0.1073, 0.0611], ["H", "8f", 0.208, 0.4152, 0.1028]], "relaxed_in": "r²SCAN+rVV10", "starting_structure": "a measured one from the Crystallography Open Database"}, "values": {"net_doping_per_cm3": [1e+18, 1e+19, 1e+20, 1e+21], "seebeck_coefficient_microvolt_per_K": {"300 K": [628, 430, 238, 72], "600 K": [701, 502, 305, 112], "900 K": [728, 530, 332, 130]}, "seebeck_coefficient_with_scattering_by_density_of_states_microvolt_per_K": {"300 K": [568, 371, 185, 78], "600 K": [685, 487, 294, 134], "900 K": [737, 538, 342, 155]}, "seebeck_coefficient_by_axis_microvolt_per_K": {"best conducting": {"300 K": [656, 458, 266, 94], "600 K": [728, 530, 332, 133], "900 K": [750, 551, 352, 146]}, "second": {"300 K": [600, 402, 208, 25], "600 K": [656, 457, 258, 53], "900 K": [679, 480, 281, 71]}, "third": {"300 K": [602, 404, 210, 26], "600 K": [657, 459, 260, 55], "900 K": [681, 483, 284, 76]}}, "conductivity_over_relaxation_time_1e18_per_ohm_m_s": {"300 K": [0.0089, 0.089, 0.85, 6.5], "600 K": [0.007, 0.07, 0.69, 5.9], "900 K": [0.0061, 0.061, 0.6, 5.4]}, "conductivity_over_relaxation_time_by_axis_1e18_per_ohm_m_s": {"best conducting": {"300 K": [0.013, 0.13, 1.3, 13], "600 K": [0.013, 0.13, 1.3, 13], "900 K": [0.013, 0.13, 1.3, 12]}, "second": {"300 K": [0.01, 0.1, 0.93, 4.7], "600 K": [0.006, 0.059, 0.56, 3.4], "900 K": [0.0041, 0.041, 0.4, 2.6]}, "third": {"300 K": [0.0034, 0.034, 0.31, 1.6], "600 K": [0.002, 0.02, 0.19, 1.2], "900 K": [0.0014, 0.014, 0.14, 0.92]}}, "fermi_level_below_the_valence_band_top_eV": {"300 K": [-0.13, -0.07, 0.0, 0.1], "600 K": [-0.31, -0.19, -0.07, 0.09], "900 K": [-0.51, -0.33, -0.15, 0.07]}, "conductivity_mass_in_electron_masses": {"300 K": [3.2, 3.2, 3.3, 4.4], "600 K": [4.0, 4.0, 4.1, 4.8], "900 K": [4.6, 4.6, 4.7, 5.3]}, "seebeck_mass_in_electron_masses": {"300 K": [2.8, 2.8, 2.9, 2.5], "600 K": [2.5, 2.5, 2.5, 2.1], "900 K": [2.1, 2.1, 2.0, 1.7]}, "highest_power_factor_over_relaxation_time_1e10_W_per_m_K2_s": {"300 K": 5.6, "600 K": 9.2, "900 K": 11}, "doping_at_that_power_factor_per_cm3": {"300 K": 3e+20, "600 K": 4e+20, "900 K": 5e+20}, "seebeck_coefficient_at_that_power_factor_microvolt_per_K": {"300 K": 161, "600 K": 182, "900 K": 188}, "gap_of_these_bands_eV": 4.15}, "ground_state": {"method": "r²SCAN+rVV10", "program": "dft", "energy_above_hull_meV_per_atom": 284, "magnetic_order": "none"}, "notes_on_the_results": {"notes": ["The bands are r²SCAN's, corrected by a fit to HSE06's own levels at 34 k-points. Near the edges the fit misses a point that is left out of it by about 2 meV, on average.", "The bands have a gap of 4.15 eV, against a gap of 3.28 eV in r²SCAN with spin–orbit coupling.", "Within 0.3 eV of their top, the valence bands have maxima at the zone-boundary point k = (1, 0, 0) (one valley). Here k is in the reciprocal axes of the conventional cell. Valleys with a barrier of under 15 meV between them count as one.", "The remaining notes are on the crystal's structure and ground state.", "Its volume ends 5% smaller than in the measured structure from which it began. The calculation leaves out thermal and zero-point expansion."]}, "run_times": {"this_property": ["r²SCAN single point, 2 runs (48 atoms): 9 s (24 k-points) and 16 s (80 k-points) on 16 vCPUs (AMD EPYC).", "r²SCAN single point with band energies, 3 runs (48 atoms, 24 k-points): from 11 s (bands at 26 k-points) to 20 s (bands at 64 k-points) on 16 vCPUs (AMD EPYC), summing to 42 s.", "r²SCAN+SOC single point with band energies, 6 runs (48 atoms, 24 k-points): from 13 s (bands at 4 k-points) to 2.1 min (bands at 67 k-points) on 16 vCPUs, summing to 5.8 min.", "Gaussian-process model of a hybrid's correction to the bands, 3 runs: 1 to 2 s each on 4 vCPUs (AMD EPYC), summing to 5 s.", "HSE06+SOC single point with band energies, 4 runs (48 atoms, 9 k-points, light settings): from 2.6 min to 4.1 min (both of those: bands at 9 k-points) on 32 vCPUs (Intel Xeon), summing to 14 min.", "BoltzTraP2, band interpolation and Boltzmann transport (48 atoms, 7 bands, 133 irreducible k-points): 4 s on 4 vCPUs (AMD EPYC).", "BoltzTraP2, band interpolation and search for valleys (48 atoms, 7 bands, 133 irreducible k-points): 3 s on 4 vCPUs (AMD EPYC).", "Together these used 9.3 vCPU-hours."]}}